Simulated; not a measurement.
{"formula": "Mn3B7O13I", "space_group": "F-43c", "property": "relaxed structure and formation energy", "method": {"name": "r²SCAN+U (U = 1.7 eV on Mn)", "program": "dft", "known_error": "On oxides and halides with a U in our tests, it missed measured formation enthalpies by 0.03 eV per atom and volumes by 1% on average. Its competing phases and elements may have used any of our builds. Put on one zero, their energies agreed within 0.13 meV per atom in nine of ten, but about one magnetic run in fifty ended in another state."}, "notes": ["A learned potential took the relaxation's first steps, and DFT finished it. No distortion of lower symmetry was looked for, except any that an order of spins or orbitals brings, so the crystal may be unstable against one.", "The values with spin–orbit coupling rest on a further run, with no atom moved and the spins started along c. All the others leave it out.", "The hull is built from a list of measured and predicted phases of these elements, in the same method. Most of those were relaxed by a learned potential and then loosely by DFT, which in a few left the potential's cell as it was.", "The energies of the metals with a U, and of O₂, F₂ and Cl₂, each have a shift that is fitted to measured formation enthalpies.", "A label such as B1 counts that element's sites, in the structure's order.", "In our tests on oxides of divalent Mn or Ni, the gap in r²SCAN with a U was mostly too narrow, by up to 1.8 eV.", "r²SCAN+U can choose the wrong magnetic order, or give one to a crystal that really has none."], "structure": {"cell": {"a": 12.321}, "sites": [["Mn", "24c", 0, 0.25, 0.25], ["B", "24d", 0.25, 0, 0], ["B", "32e", 0.0794, 0.0794, 0.0794], ["O", "8a", 0, 0, 0], ["O", "96h", 0.022, 0.0938, 0.1798], ["I", "8b", 0.25, 0.25, 0.25]], "relaxed_in": "r²SCAN+U (U = 1.7 eV on Mn)", "before_relaxation": {"source": "a calculated one from the Materials Project", "space_group": "F-43c", "cell": {"a": 12.444}, "sites": [["Mn", "24c", 0, 0.25, 0.25], ["B", "24d", 0.25, 0, 0], ["B", "32e", 0.0796, 0.0796, 0.0796], ["O", "8a", 0, 0, 0], ["O", "96h", 0.0228, 0.0934, 0.18], ["I", "8b", 0.25, 0.25, 0.25]]}}, "values": {"formation_energy_eV_per_atom": -2.491, "energy_above_hull_meV_per_atom": 0, "band_gap_eV": 4.44, "gap_is_direct": false, "least_direct_gap_eV": 4.49, "density_g_per_cm3": 4.09, "volume_Å3_per_atom": 9.74, "magnetic_order": "antiferromagnetic", "kind_of_order_is_decided_in_this_method": true, "net_moment_μB_per_formula_unit": 0.0, "formation_energy_with_spin_orbit_eV_per_atom": -2.489, "band_gap_with_spin_orbit_eV": 4.42, "dimensions_of_bonding": 3, "is_polar": false, "nearest_neighbours_Å": {"B–O": 1.44, "Mn–O": 2.13, "Mn–I": 3.08}, "neighbours": {"Mn": "4 O at 2.13 Å and 2 I at 3.08 Å [MnO₄I₂ octahedron, angles 83 to 97°; 4 more O at 3.16 Å]", "B1": "4 O at 1.47 Å", "B2": "4 O (3 at 1.44 and 1 at 1.70 Å)", "O1": "4 B at 1.70 Å", "O2": "2 B at 1.44 and 1.47 Å (120° apart) and 1 Mn at 2.13 Å", "I": "6 Mn at 3.08 Å"}, "shortest_distances_of_other_pairs_Å": {"Mn–B": 3.08}, "lowest_mixture_of_other_formulas": [{"formula": "MnB4O7", "space_group": "Pbca", "share_of_atoms": 0.65, "formation_energy_eV_per_atom": -2.604, "structure_is_from": "the Materials Project"}, {"formula": "Mn4B6O13", "space_group": "I-43m", "share_of_atoms": 0.287, "formation_energy_eV_per_atom": -2.493, "structure_is_by_analogy": true}, {"formula": "MnI2", "space_group": "P-3m1", "share_of_atoms": 0.062, "formation_energy_eV_per_atom": -0.86, "structure_is_from": "the Materials Project"}], "energy_above_that_mixture_meV_per_atom": -27}, "measured": ["Measured on Mn3B7IO13 (Pca21): volume 9.79 Å³/atom (diffraction)."], "notes_on_the_results": {"notes": ["Through its 4 O and 2 I, Mn shares corners with 10 Mn (Mn–I–Mn 90 to 180°) and 8 B. Through its 4 O, B1 shares corners with 4 Mn and 4 B (B–O–B 120°). Through its 4 O, B2 shares corners with 3 Mn and 6 B (B–O–B 109 to 120°).", "The formation energy is relative to Mn's fitted energy, α-rhombohedral B, O₂'s fitted energy and solid I₂.", "Another structure of this formula, in space group Pca2_1, lies 4 meV per atom below the crystal, which counts as a tie, and has nearly the same volume.", "The relaxed crystal is itself among the listed phases, one from the Materials Project, and the Materials Project or the COD lists a sample in its space group.", "Occupations of the d shells' natural orbitals, out of 1 for each spin, with U = 1.7 eV on Mn: Mn, majority 1.00 × 3, 0.99, 0.98 and minority 0.10, 0.07, 0.03 × 2, 0.01.", "The band gap is indirect, from X to a point near k = (0.33, 0.33, 0.33). The least direct gap lies at a point near k = (0.27, 0.27, 0.27). Here k is in the reciprocal axes of the conventional cell."]}, "run_times": {"relaxation_and_ground_state": ["The learned potential PET-OMat, first guess at the structure, which DFT may not use (48 atoms): 10 s on 4 vCPUs (AMD EPYC).", "r²SCAN+U single point, 3 runs (48 atoms, spin-polarised): from 28 s (3×3×3 k-mesh, light settings) to 36 s (32 k-points, light settings) on 4 vCPUs (AMD EPYC), summing to 94 s.", "r²SCAN+U single point, 10 runs (spin-polarised): from 13 s (48 atoms, 3×3×3 k-mesh, light settings) to 46 s (48 atoms, 5×5×5 k-mesh) on 16 vCPUs (AMD EPYC), summing to 3.8 min.", "r²SCAN+U relaxation (48 atoms, 3×3×3 k-mesh, spin-polarised, 5 steps): 18 s on 16 vCPUs (AMD EPYC).", "r²SCAN+U single point with band energies, 3 runs (48 atoms, spin-polarised): from 22 s (16 k-points, bands at 13 k-points) to 86 s (5×5×5 k-mesh, bands at 36 k-points) on 16 vCPUs (AMD EPYC), summing to 3.2 min.", "r²SCAN+U+SOC single point with band energies (48 atoms, 16 k-points, bands at 13 k-points): 66 s on 16 vCPUs (AMD EPYC).", "Together these used 2.4 vCPU-hours."]}}